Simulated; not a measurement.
{"formula": "Ti3VS8", "space_group": "R-3m", "property": "magnetic ground state among collinear orders", "method": {"name": "r²SCAN+rVV10", "program": "dft", "known_error": "On metals of V to Ni other than oxides and halides in our tests, it told rightly whether a magnet has a net moment or is an antiferromagnet in 82 of 96, made strong magnets' net moments 14% too large on average, and gave moments to 13 of 22 that have no magnetic order. Its competing phases and elements may have used any of our builds. Put on one zero, their energies agreed within 0.13 meV per atom in nine of ten, but about one magnetic run in fifty ended in another state."}, "notes": ["The moments are spins alone, and a site's is that within a sphere whose radius is about 0.4 of its atom's shortest bond.", "A label such as S2 counts that element's sites, in the structure's order.", "Plain r²SCAN's moments in the antiferromagnetic metals that we tested were about right where the measured ones are large, but 1 to 2 μB too high where those are about 2 μB or less. Plain r²SCAN also gives moments, small or large, to many metals that have no magnetic order.", "Without a U, r²SCAN+rVV10 can turn an insulating sulfide or selenide with moments into a metal, as r²SCAN did GaV₄S₈ in our tests, though most such metals had no gap in HSE06 either."], "caution": "Some of these results are doubtful; see the notes after them.", "values": {"magnetic_order": "antiferromagnetic", "kind_of_order_is_decided_in_this_method": false, "net_moment_μB_per_formula_unit": 0.0, "site_moments_μB": {"Ti": [0.05, -0.05], "V": [1.01, -1.01], "S2": [0.04, -0.04]}, "list_of_orders": [{"order": "the ground state's order (spins opposed in none of the V–V pairs at 6.74 Å and all at 7.11 Å)", "energy_meV_per_magnetic_atom": -1.6}, {"order": "parallel spins", "energy_meV_per_magnetic_atom": 0}, {"order": "spins opposed in 1/3 of the V–V pairs at 6.74 Å and 2/3 at 7.11 Å", "energy_meV_per_magnetic_atom": 15.8}, {"order": "spins opposed in 2/3 of the V–V pairs at 6.74 Å and 2/3 at 7.11 Å", "energy_meV_per_magnetic_atom": 28}]}, "structure": {"cell": {"a": 6.733, "c": 17.822}, "sites": [["Ti", "9d", 0.5, 0, 0.5], ["V", "3b", 0, 0, 0.5], ["S", "6c", 0, 0, 0.2468], ["S", "18h", 0.1645, 0.8355, 0.5793]], "relaxed_in": "r²SCAN+rVV10", "starting_structure": "a calculated one from the Alexandria database"}, "ground_state": {"method": "r²SCAN+rVV10", "program": "dft", "energy_above_hull_meV_per_atom": 36}, "notes_on_the_results": {"notes": ["By their coarse meshes of k-points, the list's energies can be several meV off.", "The crystal's relaxation began in space group C2/m with 12 atoms in the primitive cell, and ended within 0.03 Å of the higher symmetry of space group R-3m.", "The magnetic order is undecided, since the lowest states are too close to rank with confidence. One of them has a net moment of 1.0 μB per formula unit, and the values are for another. Spins are parallel out to 6.73 Å, and opposed in all of the V–V pairs at 7.10 Å and in all at 9.78 Å. The spins form alternating (001) layers, 5.9 Å apart. With its spins parallel, the net moment is 1.03 μB per formula unit, which counts the spin outside the spheres too.", "This is the lowest state found from 12 collinear starts. The list's distances and energies, per V, are from rougher runs with fewer k-points, on the structure relaxed from parallel spins. With the two compared states relaxed and with the full k-points, this state lies 1.7 meV per V below parallel spins. The list leaves out further states, from +28 up."]}}